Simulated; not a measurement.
{"formula": "SmAuGe", "space_group": "P6_3mc", "property": "Bader charges", "method": {"name": "r²SCAN, with Bader's analysis of the density", "program": "our DFT code", "known_error": "In our tests on ten compounds of lanthanides with 4f in the core, our DFT code's charge on the lanthanide was 0.03 to 0.08 e higher than VASP's, and no other element's differed by more."}, "notes": ["A Bader charge is not an oxidation state: in a salt it's usually smaller, and in an alloy it also counts how the atoms share the space.", "Our own script averages the atoms' charges, and gives any maximum of the density on a bond between two like atoms of a non-metal or metalloid to those atoms.", "Electrons between the atoms, as in an electride, count as an atom's unless the density has a maximum there.", "The values leave out spin–orbit coupling.", "The remaining notes are on the crystal's structure and ground state.", "Sm is calculated as trivalent, with its 4f electrons held in the core, so their moment and levels are left out. Its PAW file is pslibrary's, regenerated with an added f projector that was set by agreement with VASP.", "The ground state's values with spin–orbit coupling are our DFT code's without it, plus the changes that VASP finds in r²SCAN, since our DFT code can't add it with our PAW files that hold 4f electrons in the core."], "caution": "The crystal's structure or ground state is in some doubt; see the notes after the results.", "structure": {"cell": {"a": 4.435, "c": 7.713}, "sites": [["Sm", "2a", 0, 0, 0], ["Au", "2b", "1/3", "2/3", 0.2269], ["Ge", "2b", "1/3", "2/3", 0.7843]], "relaxed_in": "r²SCAN", "starting_structure": "a calculated one from the Materials Project"}, "values": {"mean_charges_e": {"Sm": 1.66, "Au": -1.14, "Ge": -0.52}, "mean_basin_volumes_Å3": {"Sm": 18.5, "Au": 25.7, "Ge": 21.4}}, "ground_state": {"method": "r²SCAN", "program": "our DFT code", "energy_above_hull_meV_per_atom": 0, "magnetic_order_without_4f_moments": "none"}, "notes_on_the_results": {"notes": ["The remaining notes are on the crystal's structure and ground state.", "Learned potentials relaxed some other structures of this formula and put them higher, and DFT didn't calculate them, so one may still be lower."]}, "run_times": {"this_property": ["Our DFT code, r²SCAN single point with Bader charges (6 atoms, 847 k-points): 18 s on 4 vCPUs (AMD EPYC)."]}}